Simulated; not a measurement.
{"formula": "CoRuF6", "space_group": "P1", "property": "band gap and magnetic moments under pressure", "method": {"name": "r²SCAN+U (U = 2.3 eV on Co), from cells of slightly less and more volume with the shape and atoms relaxed, at 0 K", "program": "dft", "known_error": "In our tests of r²SCAN on nine mostly stiff crystals without moments, the gap's dE/d ln V was on average 1.0 eV from the measured one and its dE/dP 7 meV per GPa, though a soft crystal's error per GPa can be many times that, and those tests say nothing of a magnet's slopes."}, "notes": ["The remaining notes are on the crystal's structure and ground state.", "The crystal's structure is within 0.1 Å of space group P312.", "r²SCAN+U can choose the wrong magnetic order, or give one to a crystal that really has none.", "With a U, an order of the d orbitals can distort a crystal far more than it really does."], "caution": "Some of these results are doubtful; see the notes after them.", "values": {"gap_slope_with_pressure_meV_per_GPa": -12.0, "gap_slope_with_log_volume_eV": 0.78, "least_direct_gap_slope_with_log_volume_eV": 0.71, "log_moment_slope_with_log_volume": 0.1, "hydrostatic_bulk_modulus_GPa": 65.6}, "structure": {"cell": {"a": 4.699, "b": 4.843, "c": 4.854, "alpha": 60.75, "beta": 89.93, "gamma": 89.73}, "sites": [["Co", "1a", 0, 0, 0], ["Ru", "1a", 0.4993, 0.3308, 0.3415], ["F", "1a", 0.2523, 0.3325, 0.6611], ["F", "1a", 0.2554, 0.6562, 0.0231], ["F", "1a", 0.2595, 0.0184, 0.3361], ["F", "1a", 0.7422, 0.3229, 0.0209], ["F", "1a", 0.7423, 0.646, 0.3339], ["F", "1a", 0.7465, 0.01, 0.6603]], "relaxed_in": "r²SCAN+U (U = 2.3 eV on Co)", "starting_structure": "a calculated one from the Alexandria database"}, "ground_state": {"method": "r²SCAN+U", "program": "dft", "energy_above_hull_meV_per_atom": 8, "band_gap_eV": 0.72, "magnetic_order": "antiferromagnetic"}, "notes_on_the_results": {"notes": ["With 2% less and more volume (steps of 0.02 in ln V), and the shape and atoms relaxed, in the same magnetic order, the pressure changes by +1.38 and −1.24 GPa, which is a bulk modulus of 65.6 GPa. Each 1% of volume changes a by 0.17%, b by 0.39% and c by 0.47%, and the angles too.", "The r²SCAN+U gap changes by −15 meV when squeezed and by +16 meV when stretched, so dE/d ln V is 0.78 eV and dE/dP is −12.0 meV per GPa.", "The least direct gap changes by −14 meV when squeezed and by +15 meV when stretched, so its dE/d ln V is 0.71 eV and its dE/dP is −10.8 meV per GPa.", "The integral of the spin density's size, which is 0.61 μB per atom, changes by −0.20% when squeezed and by +0.19% when stretched, so d ln m/d ln V is 0.10.", "A slope of under 1 eV in the volume is within the method's error, so even its sign is unsure.", "The remaining notes are on the crystal's structure and ground state.", "The crystal's relaxation began in space group P312 with 8 atoms in the primitive cell, and didn't keep that symmetry.", "The crystal lies 8 meV per atom above another structure of this formula, one from OQMD in space group P-1.", "The crystal has moments on Ru, which has no U, and in our tests on such compounds the gap in r²SCAN+U was typically a third of HSE06's.", "The ground state leaves out spin–orbit coupling, which is strong on Ru, and can change or remove the moments, and with them the order and any gap."]}, "run_times": {"this_property": ["r²SCAN+U relaxation in a fixed cell, 11 runs (16 atoms, 240 k-points, spin-polarised): from 88 s (2 steps) to 4.6 min (6 steps) on 16 vCPUs (AMD EPYC), summing to 36 min.", "r²SCAN+U single point with band energies, 3 runs (16 atoms, 240 k-points, spin-polarised): from 45 s to 49 s (both of those: bands at 103 k-points) on 16 vCPUs (AMD EPYC), summing to 2.3 min.", "Together these used 10 vCPU-hours."]}}